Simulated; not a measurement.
{"formula": "Sr3TeO6", "space_group": "P2_1/c", "property": "refractive index and optical absorption", "method": {"name": "r²SCAN by independent particles, moved to HSE06's gap, without excitons, local fields, phonons or spin–orbit coupling", "program": "dft", "known_error": "In our tests on 54 crystals with direct gaps over 1.2 eV, it missed the refractive index measured below the gap by 3% on average, while Abbe numbers were about a quarter too high, and absorption near the edge was often only half the measured."}, "notes": ["If p, d or f levels of Te form a band edge, spin–orbit coupling mixes them, which can brighten a weak or forbidden transition, though not one that parity forbids, and can shrink the spread between polarisations.", "The remaining notes are on the crystal's structure and ground state.", "The gap in r²SCAN is typically 20 to 30% too narrow, by our tests."], "caution": "The crystal's structure or ground state is in some doubt; see the notes after the results.", "structure": {"cell": {"a": 5.866, "b": 6.054, "c": 10.222, "beta": 124.85}, "sites": [["Sr", "2a", 0, 0, 0], ["Sr", "4e", 0.2605, 0.047, 0.7476], ["Te", "2d", 0.5, 0, 0.5], ["O", "4e", 0.185, 0.0423, 0.2816], ["O", "4e", 0.2768, 0.6779, 0.0433], ["O", "4e", 0.3895, 0.2374, 0.0602]], "relaxed_in": "r²SCAN", "starting_structure": "a calculated one from the Materials Project"}, "values": {"refractive_index_at_long_wavelengths": 1.81, "electronic_permittivity": 3.27, "refractive_index_at_589_nm": 1.83, "refractive_index_at_589_nm_by_polarisation": {"nearly perpendicular to the ab plane": 1.82, "along b": 1.84, "at 5° from a": 1.84}, "birefringence_at_long_wavelengths": 0.014, "birefringence_at_589_nm": 0.015, "abbe_number": 50, "onset_of_direct_absorption_at_1_per_μm_eV": 5.78, "onset_above_band_gap_eV": 0.63, "onset_of_direct_absorption_at_10_per_μm_eV": 6.13, "direct_absorption_at_589_nm_per_μm": 0, "efficiency_of_an_ideal_solar_cell_0.5_μm_thick_by_direct_absorption_percent": 0.0}, "ground_state": {"method": "r²SCAN", "program": "dft", "energy_above_hull_meV_per_atom": 6, "magnetic_order": "none"}, "notes_on_the_results": {"notes": ["Every transition is moved up by 1.09 eV, which makes the least direct gap 5.33 eV, as in HSE06. The band gap in HSE06 is 5.15 eV, and without phonons nothing is absorbed between the two.", "The transition across r²SCAN's least direct gap, at Γ, is forbidden or nearly so: its Kane energy 2|p|²/m is under 0.01 eV. The first transition at that point whose mean Kane energy is 1 eV or more lies 0.54 eV higher.", "Direct absorption that is under 1 per μm, but can still matter in a thick piece, begins at the least direct gap of 5.33 eV.", "Some polarisation reaches 1 per μm at 5.73 eV, and at 5.82 eV all of them do, a spread of 0.08 eV. The first polarisation lies at 51° from a and the last at 21° from a, 72° apart.", "Up to 12 eV, the mean ε₂, smoothed, has peaks of 2.1 at 6.8 eV and 6.6 at 10.3 eV.", "The onsets share the error of HSE06's gap. In our tests on crystals other than halides to which it gave 4 to 6 eV, HSE06 missed 14 measured band gaps by 0.4 eV on average, nearly always too narrow, and 28 edges of absorption by as much, either way.", "The remaining notes are on the crystal's structure and ground state.", "The crystal lies 6 meV per atom above another structure of this formula, a measured one (COD 8104520) in space group P-1."]}, "run_times": {"this_property": ["HSE06 single point with band energies (20 atoms, 24 k-points, bands at 5 k-points): 22 s on 16 vCPUs (AMD EPYC 9R45).", "r²SCAN single point with independent-particle optics, 2 runs (20 atoms, 60 k-points): 30 s (1 k-point for the optics, 66 empty bands) and 9.0 min (93 empty bands) on 4 vCPUs (AMD EPYC).", "Together these used 44 vCPU-minutes."]}}